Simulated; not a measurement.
{"formula": "Pt2Te3", "space_group": "R-3m", "property": "thermal expansion", "method": {"name": "the quasi-harmonic approximation to first order (Grüneisen's relation), by finite displacements in r²SCAN+rVV10", "program": "The DFT code for the forces and stresses, with our own scripts for the phonons and their sums", "known_error": "In our test of r²SCAN+rVV10 on four simple layered crystals, none of them a halide, a metal or a magnet, the mean coefficient was up to 15% from the measured one, and an axis's up to a third."}, "notes": ["The phonons are frozen waves at the 4 distinct wavevectors of a superlattice 16.0 Å across, in supercells of up to 40 atoms, with the crystal pulled and pushed by up to 0.8%. The modes that bend and part the layers lie in a small part of the zone, so our own scripts interpolate the force constants to a dense mesh, leaving out the long-range field of any polar mode.", "The modes and the stiffness are kept as at 0 K, so above 300 K a real crystal's coefficient usually rises further than these do.", "The full quasi-harmonic approximation, which lets the crystal soften as it swells, is no surer than the first order. Here the full approximation takes each frequency as a straight line in the strain. In our test on seven cubic crystals, a fifth to a third of its rise over the first-order value came from that simplification.", "The listed modes are at the volume of 0 K, and their Grüneisen parameters are for pressure from all sides. A single mode's is less sure than a group's, above all at a low frequency.", "In a metal the axes are much less sure than their mean.", "Left out are defects, melting and other changes of phase, and any anharmonicity beyond the modes' shift with strain.", "A mean coefficient is over the directions, and at one temperature unless a range is named. The bulk moduli are Reuss's bound. Those at 0 and 300 K are the static lattice's at those temperatures' volumes, so they have only the softening that comes from swelling. The modes are grouped by frequency, and their Grüneisen parameters are weighted by heat capacity. Those, the thermal pressures and any compliances are at the volume of 0 K with zero-point motion, and the mean coefficient is the thermal pressure over three times the modulus there.", "Wavevectors q are in the reciprocal axes of the conventional cell.", "The values leave out spin–orbit coupling."], "caution": "Some of these results are doubtful; see the notes after them.", "values": {"mean_linear_expansion_at_300_K_1e-6_per_K": 10.3, "expansion_by_axis_at_300_K_1e-6_per_K": {"a": 6.4, "b": 6.4, "c": 17.9}, "thermal_pressure_by_axis_at_300_K_MPa_per_K": {"a": 2.1, "b": 2.1, "c": 1.4}, "compliances_at_0_K_per_TPa": {"S11 + S12": 5.56, "S13": -3.63, "S33": 23.5}, "mean_linear_expansion_by_temperature_1e-6_per_K": {"100 K": 8.5, "200 K": 9.9, "300 K": 10.3, "400 K": 10.4, "500 K": 10.6, "700 K": 10.7, "1000 K": null, "1300 K": null}, "mean_linear_expansion_from_300_to_1000_K_1e-6_per_K": null, "fully_quasi_harmonic_expansion_at_300_K_1e-6_per_K": 11.5, "electrons_part_of_expansion_1e-6_per_K": 0.2, "mean_gruneisen_parameter_at_300_K": 0.91, "mean_frequency_by_third_of_the_modes_cm-1": {"lowest": 72, "middle": 134, "highest": 170}, "gruneisen_parameter_by_third_of_the_modes": {"lowest": 1.4, "middle": 0.6, "highest": 0.7}, "part_of_mean_expansion_by_third_of_the_modes_1e-6_per_K": {"lowest": 5.5, "middle": 2.2, "highest": 2.4}, "thermal_pressure_at_300_K_MPa_per_K": 1.5, "zero_point_swelling_percent_of_volume": 0.23, "volume_at_300_K_Å3_per_atom": 24.23, "density_at_300_K_g_per_cm3": 10.59, "static_bulk_modulus_GPa": 51, "bulk_modulus_at_0_K_GPa": 50, "bulk_modulus_at_300_K_GPa": 45, "heat_capacity_at_constant_pressure_at_300_K_J_per_K_mol_atoms": 24.5, "specific_heat_at_300_K_J_per_g_K": 0.159, "electrons_part_of_heat_capacity_J_per_K_mol_atoms": 0.2, "calculated_wavevectors": [{"at": "Γ", "modes_as_cm-1_and_gruneisen_parameter": [[27, 5.8], [27, 5.8], [30, 6.3], [30, 6.3], [36, 7.6], [38, 8.6], [88, 1.0], [88, 1.0], [115, 1.1], [118, 0.1], [118, 0.1], [121, 0.2], [121, 0.2], [144, 0.6], [153, 0.4], [153, 0.4], [153, 0.5], [156, 0.8], [165, 0.5], [170, 0.24], [174, 0.35], [174, 0.54], [174, 0.54], [177, 0.54], [177, 0.54], [178, 0.72], [178, 0.72]]}, {"at": "q = (1/4, 0, 1)", "modes_as_cm-1_and_gruneisen_parameter": [[40, 2.2], [40, 1.0], [44, 4.3], [50, 3.8], [51, 1.0], [58, 1.9], [65, 0.9], [79, 0.7], [84, 0.9], [93, 0.9], [99, 1.2], [115, 0.9], [119, 0.0], [124, 0.3], [137, 0.3], [138, 0.4], [147, 0.7], [153, 0.8], [153, 0.6], [154, 0.8], [156, 0.6], [163, 0.4], [165, 0.5], [168, 0.6], [172, 0.67], [172, 0.61], [174, 0.64], [175, 0.69], [178, 0.76], [179, 0.64]]}, {"at": "q = (0, 1/2, 1)", "modes_as_cm-1_and_gruneisen_parameter": [[61, 0.2], [67, 0.5], [76, 0.7], [78, 1.4], [80, 1.3], [82, 1.0], [89, 1.3], [98, 0.8], [101, 0.7], [108, 0.7], [112, 0.5], [112, 0.9], [115, 0.7], [116, 0.5], [124, 0.4], [130, 0.5], [151, 0.6], [156, 0.8], [157, 0.7], [159, 0.8], [160, 0.8], [161, 0.9], [162, 0.8], [169, 0.6], [172, 0.44], [172, 0.46], [173, 0.65], [175, 0.67], [177, 0.82], [179, 0.79]]}, {"at": "q = (1/4, 1/4, 0)", "modes_as_cm-1_and_gruneisen_parameter": [[56, 0.9], [72, 1.6], [73, 1.5], [73, 0.7], [81, 0.7], [94, 0.3], [95, 0.2], [101, 0.9], [105, 0.8], [106, 0.6], [108, 0.8], [112, 0.8], [121, 0.5], [124, 0.8], [128, 0.4], [130, 0.3], [146, 0.6], [154, 0.8], [156, 0.8], [156, 0.9], [162, 0.6], [163, 0.6], [165, 0.6], [166, 0.7], [167, 0.5], [169, 0.7], [172, 0.66], [172, 0.67], [175, 0.74], [176, 0.76]]}]}, "measured": ["Measured: volume 23.54 Å³/atom (diffraction)."], "structure": {"cell": {"a": 4.012, "c": 51.653}, "sites": [["Pt", "6c", 0, 0, 0.0514], ["Pt", "6c", 0, 0, 0.1526], ["Te", "6c", 0, 0, 0.2551], ["Te", "6c", 0, 0, 0.3584], ["Te", "6c", 0, 0, 0.4625]], "relaxed_in": "r²SCAN+rVV10", "starting_structure": "a measured one from the Crystallography Open Database"}, "ground_state": {"method": "r²SCAN+rVV10", "program": "dft", "energy_above_hull_meV_per_atom": 0, "magnetic_order": "none"}, "notes_on_the_results": {"notes": ["As a check, a set that samples the zone more coarsely (the 2 distinct wavevectors of a superlattice 8.0 Å across, in supercells of up to 20 atoms) gives a mean coefficient of 10.1 × 10⁻⁶/K and a mean Grüneisen parameter of 0.90, both at 300 K. Along an axis the two sets' coefficients differ by up to 2.1 × 10⁻⁶/K.", "By 1000 K its length along an axis has changed by over 1.7%, beyond which this first-order theory isn't trusted. At face value, and if the crystal stays solid, its mean coefficients in 10⁻⁶/K are 11.0 at 1000 K, 11.2 at 1300 K and an average of 10.7 from 300 to 1000 K, none of which is counted as a result.", "In the coarser set of wavevectors, the Grüneisen parameters of the groups of modes differ by up to 0.07, and their mean frequencies by up to 2%.", "Modes with a negative Grüneisen parameter cancel under 1% of what the rest adds to the mean coefficient. In the coarser set that share is 0%.", "In DFT the crystal has no imaginary mode at the wavevectors that were calculated for these numbers, at the volume that it has at rest. The electrons are smeared by 0.25 eV, which can hide an instability that comes from states near the Fermi level. The crystal is stable throughout the zone in the learned potentials PET-OMAD, PET-MAD and PET-OMat, on structures that the potentials relaxed and DFT didn't.", "A separate calculation of its harmonic spectrum, by frozen waves, found no imaginary mode at its own wavevectors."]}, "run_times": {"this_property": ["The learned potential PET-OMAD, relaxation, and quasi-harmonic phonons in supercells (10-atom unit cell): 43 s on 4 vCPUs (AMD EPYC).", "The learned potential PET-MAD, relaxation, and quasi-harmonic phonons in supercells (10-atom unit cell): 54 s on 4 vCPUs (AMD EPYC).", "The learned potential PET-OMat, relaxation, and quasi-harmonic phonons in supercells (10-atom unit cell): 41 s on 4 vCPUs (AMD EPYC).", "r²SCAN+rVV10 single point, 20 runs (10 atoms, 242 k-points): from 29 s (534 eV cutoff) to 40 s on 4 vCPUs (Intel Xeon), summing to 11 min.", "r²SCAN+rVV10 single point, 152 runs: from 6 s (10 atoms, 112 k-points) to 3.0 min (40 atoms, 32 k-points) on 16 vCPUs, summing to 2.1 h.", "Together these used 34 vCPU-hours."]}}